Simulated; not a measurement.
{"formula": "Sr2GeSe4", "space_group": "Ama2", "property": "electronic permittivity and Born charges", "method": {"name": "HSE06 perturbation theory, with the ions held, on the structure from r²SCAN+rVV10", "program": "dft", "known_error": "In our tests of HSE06 on 19 crystals without moments, the electronic permittivity was typically 2% from the measured one, and at worst 35% too low."}, "notes": ["Those differ slightly, which adds to the error of any difference between the runs, and can by itself fail a check.", "The indices and the reflectance, at normal incidence, hold well below the gap and above the vibrations, and the polarisability is by Clausius and Mossotti's relation. A single permittivity is a mean over directions, and the single index and the reflectance follow from the mean electronic permittivity. The principal indices are listed lowest first, and the birefringence is their spread.", "Tensors have x along a and y in the plane of a and b, and a Born tensor is that of the atom at its site's listed position, with a row for each direction of the field. An element's sites are numbered in the structure's order.", "The structure's stability wasn't tested in HSE06.", "The remaining notes are on the crystal's structure and ground state.", "The gap in r²SCAN+rVV10 is typically 20 to 30% too narrow, by our tests."], "caution": "Some of these results are doubtful; see the notes after them.", "structure": {"cell": {"a": 10.277, "b": 10.537, "c": 7.426}, "sites": [["Sr", "4a", 0, 0, 0], ["Sr", "4b", 0.25, 0.1921, 0.4456], ["Ge", "4b", 0.25, 0.2749, 0.9635], ["Se", "4b", 0.25, 0.0763, 0.8119], ["Se", "4b", 0.25, 0.4312, 0.7342], ["Se", "8c", 0.0605, 0.2828, 0.1435]], "relaxed_in": "r²SCAN+rVV10", "starting_structure": "a measured one from the Crystallography Open Database"}, "values": {"electronic_permittivity": 5.37, "refractive_index": 2.32, "principal_refractive_indices": [2.282, 2.316, 2.357], "birefringence": 0.075, "reflectance_below_the_gap": 0.158, "electronic_polarisability_Å3_per_formula_unit": 28.5, "electronic_permittivity_tensor": [[5.36, 0, 0], [0, 5.21, 0], [0, 0, 5.55]], "born_charges_e": [{"site": "Sr1", "mean": 2.53, "tensor": [[2.76, 0.37, 0], [0.13, 2.6, 0], [0, 0, 2.23]]}, {"site": "Sr2", "mean": 2.56, "tensor": [[2.32, 0, 0], [0, 2.25, 0.25], [0, -0.13, 3.11]]}, {"site": "Ge", "mean": 2.61, "tensor": [[2.57, 0, 0], [0, 2.5, -0.04], [0, -0.25, 2.76]]}, {"site": "Se1", "mean": -2.04, "tensor": [[-1.83, 0, 0], [0, -2.06, 0.19], [0, 0.18, -2.23]]}, {"site": "Se2", "mean": -1.89, "tensor": [[-1.64, 0, 0], [0, -2.19, 0.14], [0, 0.17, -1.84]]}, {"site": "Se3", "mean": -1.89, "tensor": [[-2.09, -0.05, 0.07], [-0.04, -1.56, -0.22], [0.05, -0.15, -2.01]]}]}, "ground_state": {"method": "r²SCAN+rVV10", "program": "dft", "energy_above_hull_meV_per_atom": 0, "magnetic_order": "none"}, "notes_on_the_results": {"notes": ["The field's k-mesh was a little too coarse. So HSE06's response is corrected by two thirds of the change that r²SCAN shows from that mesh to a converged one, since HSE06's electronic permittivity changed by about that share in our tests. Uncorrected, the mean electronic permittivity is 5.26."]}, "run_times": {"this_property": ["HSE06 single point (14 atoms, 16 k-points): 21 s on 16 vCPUs (AMD EPYC).", "HSE06 DFPT permittivity and Born charges with their ground state (14 atoms, 16 k-points): 17 min on 32 vCPUs (AMD EPYC).", "r²SCAN DFPT permittivity and Born charges with their ground state (14 atoms, 16 k-points): 95 s on 16 vCPUs (AMD EPYC).", "r²SCAN DFPT permittivity and Born charges with their ground state (14 atoms, 48 k-points, further k-points of its own for the field's response): 40 s on 16 vCPUs (AMD EPYC).", "Together these used 9.6 vCPU-hours."]}}